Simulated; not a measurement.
{"formula": "Ba3Pt2ZrO9", "space_group": "P6_3/mmc", "property": "relaxed structure and formation energy", "method": {"name": "r²SCAN", "program": "our DFT code", "known_error": "On oxides and halides in our tests, it missed measured formation enthalpies by 0.07 eV per atom and volumes by 1% on average. Its competing phases and elements may have used one too. Put on one zero, their energies agreed within 0.13 meV per atom in nine of ten, but about one magnetic run in fifty ended in another state."}, "notes": ["A learned potential took the relaxation's first steps, and DFT finished it. No distortion of lower symmetry was looked for, except any that an order of spins or orbitals brings, so the crystal may be unstable against one.", "The values with spin–orbit coupling rest on a further run, with no atom moved. All the others leave it out. In our tests on six compounds, our DFT code and VASP differed by 0.01 eV per atom on average in the coupling's effect on the formation energy.", "The hull is built from a list of measured and predicted phases of these elements, in the same method. Most of those were relaxed by a learned potential and then loosely by DFT, which in a few left the potential's cell as it was.", "In our tests the cohesive energies of 22 transition metals missed by 0.4 eV per atom on average, and a compound carries its elements' errors in proportion.", "A label such as Ba1 counts that element's sites, in the structure's order.", "The formation energy is relative to bcc Ba, fcc Pt, ω-Zr (lower in r²SCAN than its usual form) and O₂ molecules.", "Our list of phases has no other structure of this formula, so none was compared.", "In our tests on compounds of Rh, Ir, Pd, Pt or Au with oxygen or a halogen, the gap in r²SCAN was typically 30 to 50% narrower than HSE06's, which may itself be too wide.", "With spin–orbit coupling a gap in r²SCAN is usually too narrow, so it needn't be nearer the real one than the gap without."], "caution": "Some of these results are doubtful; see the notes after them.", "values": {"formation_energy_eV_per_atom": -2.378, "energy_above_hull_meV_per_atom": 0, "cohesive_energy_eV_per_atom": 5.63, "band_gap_eV": 2.38, "gap_is_direct": true, "least_direct_gap_eV": 2.38, "density_g_per_cm3": 8.02, "volume_Å3_per_atom": 14.32, "magnetic_order": "none", "formation_energy_with_spin_orbit_eV_per_atom": -2.391, "band_gap_with_spin_orbit_eV": 2.22, "least_direct_gap_with_spin_orbit_eV": 2.28, "dimensions_of_bonding": 3, "is_polar": false, "nearest_neighbours_Å": {"Pt–O": 2.01, "Zr–O": 2.07, "Ba–O": 2.91}, "neighbours": {"Ba1": "12 O (6 at 2.91 and 6 at 3.01 Å) [BaO₁₂ anticuboctahedron]", "Ba2": "12 O (6 at 2.91, 3 at 2.98 and 3 at 3.01 Å) [BaO₁₂ cuboctahedron]", "Pt": "6 O (3 at 2.01 and 3 at 2.04 Å) [PtO₆ octahedron, angles 80 to 94°]", "Zr": "6 O at 2.07 Å [ZrO₆ octahedron]", "O1": "2 Pt at 2.04 Å (84° apart) and 4 Ba (2 at 2.91 and 2 at 2.98 Å)", "O2": "1 Pt at 2.01 Å, 1 Zr at 2.07 Å (Pt–O–Zr 179°) and 4 Ba (2 at 2.91 and 2 at 3.01 Å)"}, "shortest_distances_of_other_pairs_Å": {"Pt–Pt": 2.72, "Ba–Pt": 3.49, "Ba–Zr": 3.61}, "lowest_mixture_of_other_formulas": [{"formula": "Ba2PtZrO6", "space_group": "Fm-3m", "share_of_atoms": 0.667, "formation_energy_eV_per_atom": -2.686, "structure_is_from": "Alexandria"}, {"formula": "BaPtO3", "space_group": "P6_3cm", "share_of_atoms": 0.333, "formation_energy_eV_per_atom": -1.738, "structure_is_by_analogy": true}], "energy_above_that_mixture_meV_per_atom": -8}, "structure": {"cell": {"a": 5.809, "c": 14.701}, "sites": [["Ba", "2b", 0, 0, 0.25], ["Ba", "4f", "1/3", "2/3", 0.0907], ["Pt", "4f", "1/3", "2/3", 0.6575], ["Zr", "2a", 0, 0, 0], ["O", "6h", 0.516, 0.032, 0.25], ["O", "12k", 0.1686, 0.3372, 0.5805]], "relaxed_in": "r²SCAN", "before_relaxation": {"source": "a guess, made by putting other elements into another crystal's structure, and relaxing or resizing it with learned potentials", "space_group": "P6_3/mmc", "cell": {"a": 5.823, "c": 14.686}, "sites": [["Ba", "2b", 0, 0, 0.25], ["Ba", "4f", "1/3", "2/3", 0.0891], ["Pt", "4f", "1/3", "2/3", 0.6576], ["Zr", "2a", 0, 0, 0], ["O", "6h", 0.5162, 0.0324, 0.25], ["O", "12k", 0.1684, 0.3368, 0.5803]]}}, "notes_on_the_results": {"notes": ["Through its 12 O, Ba1 shares faces with 6 Ba, 6 Pt and 2 Zr, and corners with 12 Ba. Through its 12 O, Ba2 shares faces with 7 Ba, 4 Pt and 3 Zr, and corners with 9 Ba and 3 Pt. Through its 6 O, Pt shares faces with 7 Ba and 1 Pt, and corners with 3 Ba and 3 Zr. Through its 6 O, Zr shares faces with 8 Ba, and corners with 6 Pt.", "The relaxed crystal is itself among the listed phases, one built by analogy with a form of Ba₃ZrIr₂O₉.", "No moments survive from a start with parallel spins.", "The band gap is direct, at M.", "Its band edges weren't searched for again with spin–orbit coupling, so its gap with that may be too wide."]}, "run_times": {"relaxation_and_ground_state": ["The learned potential PET-MAD, first guess at the structure, which DFT may not use (30 atoms): 12 s on 4 vCPUs (Intel Xeon).", "Our DFT code, r²SCAN single point, 2 runs (30 atoms, 32 k-points): 17 s and 28 s (spin-polarised) on 4 vCPUs (AMD EPYC).", "Our DFT code, r²SCAN single point (30 atoms, 147 k-points): 9 s on 16 vCPUs (AMD EPYC).", "Our DFT code, r²SCAN relaxation (30 atoms, 32 k-points, 6 steps): 12 s on 16 vCPUs (AMD EPYC).", "Our DFT code, r²SCAN single point with band energies, 2 runs (30 atoms, 32 k-points): 12 s (bands at 41 k-points) and 14 s (bands at 17 k-points) on 16 vCPUs (AMD EPYC).", "Our DFT code, r²SCAN+SOC single point with band energies (30 atoms, 32 k-points, bands at 8 k-points): 23 s on 16 vCPUs (AMD EPYC).", "Together these used 22 vCPU-minutes."]}}